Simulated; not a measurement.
{"formula": "La3AsS6", "space_group": "Cmc2_1", "property": "Seebeck coefficient against doping and temperature", "of": {"carriers": "electrons"}, "method": {"name": "Boltzmann equation at a constant relaxation time, on r²SCAN's bands with spin–orbit coupling and without rVV10", "program": "The DFT code and BoltzTraP2 26.3.1", "known_error": "In our only tests with gaps over 1 eV in r²SCAN, on three oxides and TiCoSb, whose gaps reach 2.2 eV, it fell short of all 14 measured coefficients, typically by a third. Our checks add no k-points between the lines that a note describes, so a value can occasionally be off by several times what they show, above all where many bands cross near an edge, as in a supercell."}, "notes": ["Each mass is that of one parabolic band with as many electrons and the same conductivity or Seebeck coefficient.", "The values without an axis are for grains of all orientations side by side.", "While one sign of carrier conducts, the coefficient depends on how the relaxation time changes with energy, and not on its length. The second set of values has scattering in proportion to the density of states, which in doped crystals missed measurements by more, nearly always falling short, and sometimes had the wrong sign.", "The highest power factor is sought among the dopings of 10¹⁷ to 10²¹ per cm³ that give the coefficient the carriers' own sign, and leave the Fermi level within 0.5 eV of the gap.", "Doping only moves the Fermi level in the static crystal's bands, which is crude at 10²¹ per cm³. Phonon drag and polarons are left out, and whether the crystal can be so doped or so heated isn't calculated.", "The remaining notes are on the crystal's structure and ground state.", "The gap in r²SCAN+rVV10 is typically 20 to 30% too narrow, by our tests."], "structure": {"cell": {"a": 11.015, "b": 13.647, "c": 7.196}, "sites": [["La", "4a", 0, 0.103, 0], ["La", "8b", 0.1879, 0.3976, 0.0655], ["As", "4a", 0, 0.3217, 0.6349], ["S", "4a", 0, 0.2792, 0.2089], ["S", "4a", 0, 0.4722, 0.7977], ["S", "8b", 0.1586, 0.2445, 0.7728], ["S", "8b", 0.1621, 0.0202, 0.2825]], "relaxed_in": "r²SCAN+rVV10", "starting_structure": "a calculated one from the Alexandria database"}, "values": {"net_doping_per_cm3": [1e+18, 1e+19, 1e+20, 1e+21], "seebeck_coefficient_microvolt_per_K": {"300 K": [-633, -436, -242, -74], "600 K": [-708, -510, -312, -121], "900 K": [-745, -547, -349, -154]}, "seebeck_coefficient_with_scattering_by_density_of_states_microvolt_per_K": {"300 K": [-574, -377, -187, -32], "600 K": [-664, -466, -270, -91], "900 K": [-715, -516, -319, -133]}, "seebeck_coefficient_by_axis_microvolt_per_K": {"a": {"300 K": [-625, -427, -233, -59], "600 K": [-693, -495, -297, -104], "900 K": [-730, -531, -333, -137]}, "b": {"300 K": [-640, -443, -249, -77], "600 K": [-713, -514, -317, -125], "900 K": [-751, -553, -354, -160]}, "c": {"300 K": [-643, -446, -256, -94], "600 K": [-728, -530, -333, -142], "900 K": [-763, -564, -366, -169]}}, "conductivity_over_relaxation_time_1e18_per_ohm_m_s": {"300 K": [0.013, 0.13, 1.3, 9.4], "600 K": [0.0091, 0.091, 0.89, 7.1], "900 K": [0.0068, 0.068, 0.67, 5.7]}, "conductivity_over_relaxation_time_by_axis_1e18_per_ohm_m_s": {"a": {"300 K": [0.02, 0.2, 1.9, 12], "600 K": [0.012, 0.12, 1.2, 8.8], "900 K": [0.0087, 0.087, 0.85, 6.7]}, "b": {"300 K": [0.011, 0.11, 1.0, 8.2], "600 K": [0.0077, 0.077, 0.76, 6.2], "900 K": [0.006, 0.059, 0.58, 5.0]}, "c": {"300 K": [0.009, 0.09, 0.87, 7.5], "600 K": [0.0072, 0.072, 0.71, 6.2], "900 K": [0.0059, 0.059, 0.58, 5.2]}}, "undoped_seebeck_coefficient_microvolt_per_K": {"900 K": 159}, "undoped_seebeck_coefficient_with_scattering_by_density_of_states_microvolt_per_K": {"900 K": 310}, "undoped_seebeck_coefficient_by_axis_microvolt_per_K": {"a": {"900 K": -378}, "b": {"900 K": -351}, "c": {"900 K": 661}}, "undoped_conductivity_over_relaxation_time_1e18_per_ohm_m_s": {"900 K": 1.6e-05}, "undoped_conductivity_over_relaxation_time_by_axis_1e18_per_ohm_m_s": {"a": {"900 K": 1.4e-05}, "b": {"900 K": 9.9e-06}, "c": {"900 K": 2.5e-05}}, "undoped_carriers_of_each_sign_per_cm3": {"900 K": 1000000000000000.0}, "fermi_level_above_the_conduction_band_bottom_eV": {"300 K": [-0.13, -0.07, 0.0, 0.09], "600 K": [-0.32, -0.2, -0.08, 0.07], "900 K": [-0.53, -0.35, -0.17, 0.03]}, "conductivity_mass_in_electron_masses": {"300 K": [2.1, 2.2, 2.2, 3.0], "600 K": [3.1, 3.1, 3.2, 4.0], "900 K": [4.1, 4.1, 4.2, 5.0]}, "seebeck_mass_in_electron_masses": {"300 K": [3.0, 3.0, 3.0, 2.5], "600 K": [2.6, 2.6, 2.6, 2.3], "900 K": [2.3, 2.3, 2.3, 2.1]}, "highest_power_factor_over_relaxation_time_1e10_W_per_m_K2_s": {"300 K": 8.8, "600 K": 13, "900 K": 14}, "doping_at_that_power_factor_per_cm3": {"300 K": 3e+20, "600 K": 4e+20, "900 K": 6e+20}, "seebeck_coefficient_at_that_power_factor_microvolt_per_K": {"300 K": -165, "600 K": -186, "900 K": -192}, "gap_of_these_bands_eV": 2.11}, "ground_state": {"method": "r²SCAN+rVV10", "program": "dft", "energy_above_hull_meV_per_atom": 69, "magnetic_order": "none"}, "notes_on_the_results": {"notes": ["The bands have a gap of 2.11 eV, against a gap of 2.12 eV without spin–orbit coupling. r²SCAN puts empty f bands too low and filled ones too high, so these results would be unreliable if the narrow f bands of La lay near a band edge, which this calculation doesn't tell.", "Within 0.3 eV of their bottom, the conduction bands have minima at a point near k = (0, 0.88, 0.22) (2 valleys), at the zone-boundary point k = (0, 1, 0.5) (one valley, 0.12 eV higher), at a point near k = (0, 0.25, 0.25) (2 valleys, in one spin–orbit branch, 0.24 eV higher) and at a point near k = (0, 0, 0.15) (2 valleys, in one spin–orbit branch, 0.24 eV higher). Here k is in the reciprocal axes of the conventional cell. Valleys with a barrier of under 15 meV between them count as one. Where the coupling parts the spins, a valley that is named for a point may lie beside it. Where two bands cross, the interpolation can make the crossing look like a valley.", "The sums count the calculated bands' states within 1.2 eV of the band edges, with BoltzTraP2's limit on the Fermi function's argument (fd._FD_XMAX) set to 60. For the second set, our script finds the mean squared velocity at each energy in bins of 0.005 meV, on up to eight randomly shifted k-meshes.", "BoltzTraP2 interpolated the bands from 1,358 k-points that symmetry leaves distinct, and misses further points near the edges by about 1 meV. The crystal's lattice planes lie up to 8.6 Å apart, so each k-point near a band edge was put on a line of 16 across the zone, at right angles to those planes. As a check, the sums were repeated with lines of half as many, with other random shifts. That changes the given tables of Seebeck coefficients and conductivities by 2% or less, with a coefficient's size taken as at least 86 μV/K and at most 500.", "The undoped values hang on the gap, and the coefficient above all on the assumption that electrons and holes have the same relaxation time. At 900 K they hold only for a perfect crystal, since a real one's defects can outnumber so few carriers. At 300 and 600 K so few carriers cross the gap that they aren't given."]}, "run_times": {"this_property": ["r²SCAN single point (20 atoms, 16 k-points): 18 s on 4 vCPUs (AMD EPYC).", "r²SCAN single point (20 atoms, 90 k-points): 20 s on 16 vCPUs (AMD EPYC).", "r²SCAN single point with band energies, 3 runs (20 atoms, 16 k-points): from 17 s (bands at 22 k-points) to 25 s (bands at 48 k-points) on 16 vCPUs (AMD EPYC), summing to 64 s.", "r²SCAN+SOC single point with band energies, 2 runs (20 atoms, 16 k-points): 2.0 min (bands at 24 k-points) and 2.9 min (bands at 4 k-points) on 4 vCPUs (Intel Xeon).", "r²SCAN+SOC single point with band energies (20 atoms, 16 k-points, bands at 122 k-points): 9 s on one H100 GPU.", "r²SCAN+SOC single point with band energies, 6 runs (20 atoms, 16 k-points): from 6.3 min (bands at 208 k-points) to 21 min (bands at 209 k-points) on 16 vCPUs (Intel Xeon), summing to 54 min.", "BoltzTraP2, band interpolation and Boltzmann transport, 2 runs (20 atoms, 42 bands): 22 s (658 irreducible k-points) and 32 s (1,358 irreducible k-points) on 4 vCPUs (AMD EPYC).", "BoltzTraP2, band interpolation and search for valleys (20 atoms, 42 bands, 114 irreducible k-points): 3 s on 4 vCPUs (AMD EPYC).", "Together these used 15 vCPU-hours and 9 s of an H100."]}}